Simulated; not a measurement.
{"film": "amorphous Y₂O₃", "guest": "Cs", "charge": "+1", "method": "Plane-wave PAW DFT in our DFT code, at Γ, in fixed periodic cells with one added atom of the guest. Many starts were proposed by a learned potential, and r²SCAN found every structure here, with a cutoff of 330 eV, coarse grids and a held total spin. Energies are single points at those structures, with a free spin and the program's search for lower electronic states, in r²SCAN, r²SCAN+rVV10 and PBEsol at 570 eV, and in HSE06 and DD-PBE0 at 510 eV. (The cutoffs are smooth, and the program's warnings quote their upper ends, 10% higher.) Another method may prefer another site, spin or path than r²SCAN's. DD-PBE0 is PBE0 with 1/ε∞ of exact exchange, here 0.26. A full shell with a wide gap was tested for a magnetic state only in r²SCAN. There is no spin–orbit coupling, and no thermal or zero-point term. A cell's highest filled and lowest empty Kohn–Sham levels are given where they lie at the guest, shifted for its images, which can put them outside the gap.", "cells": "The film is modelled by 6 periodic cells, with no surface, which were chosen from 12 for a low energy and a wide gap. First the learned potential PET-MAD-S 1.6 quenched them from the melt at a median rate of about 600 K/ps, with springs to keep hot anions from pairing. r²SCAN, in an earlier build of our DFT code, then aged each by keeping whichever of over 100 local disturbances lowered it, and r²SCAN+rVV10 relaxed it to zero stress. This record uses 1 of them. Cell 1 is left out, as its film partly crystallised during the searches.", "check_against_measurements": "This film and charge haven't been checked. In the method's main check, which it missed, singly charged ions' barriers in SiO₂ and As₂Se₃ were about a quarter too low. Six looser comparisons were from 56% too low to 31% too high, and four disputed or doubtful measurements were missed by factors of 2 to 9.", "known_errors": "Cells' barriers scatter by a median 21% of their mean. A missed chain leaves a barrier too high, and a missed site too low. Searched twice as hard from another seed, 11 barriers under 2.8 eV moved by a mean of 7% (37% at worst). Higher ones are usually too high: 11 moved by a mean of 12% (39% at worst), mostly downwards. The RPA, at r²SCAN's structures, differed from 113 full shells' barriers by a mean of 4%, and VASP's r²SCAN from 14 barriers by 1%. In cells four times as large, 9 barriers at charge +1 moved by a mean of 1.4%, and 3 other saddles weren't found again. Real films have rarer and deeper traps, and other defects, than a few small cells do.", "film_alone": {"atoms_in_a_cell": {"O": 63, "Y": 42}, "density_g_per_cm3": 5.19, "r²SCAN_permittivity_at_Γ_as_a_median_of_three_cells": {"static": 17.87, "optical": 3.85}, "gap_at_Γ_eV": {"r²SCAN": 4.22, "r²SCAN+rVV10": 4.15, "PBEsol": 3.64, "HSE06": 5.21, "DD-PBE0": 6.03}}, "definitions": "A cell's barrier is the highest top on the lowest chain of hops found that takes the guest from its lowest site to a site at least 10 Å away, and counts from the lowest site. The search, in r²SCAN, pulled the guest from the low sites in many directions, ran elastic bands between some of them, converged the saddles that mattered, and relaxed to both sides of each. The other methods were run only at the first site and r²SCAN's one or two highest tops, so they can miss their own highest. It's that atom's own barrier, with no field and no other defect. The charge is the whole cell's, and the barrier has no correction for its images. The film's strain energy is that of its atoms as they stand, with the guest taken away, over the untouched film. Its lasting change compares the last site with the first, each emptied and relaxed. Two of the film's atoms count as bonded up to 0.33 Å over their covalent radii's sum, unless both are Si, Ge, B or P and they share two or more N, O or C neighbours. A bond is listed as broken or made only if their distance also changes by over 0.5 Å, and a metal's contacts with metals, Si or Ge aren't listed.", "this_charge's_mean_energy_over_the_stablest_at_mid-gap_eV": {"r²SCAN": 0.0, "HSE06": 0.0}, "mean_barrier_eV": {"r²SCAN": 2.94, "r²SCAN+rVV10": 2.93, "PBEsol": 2.76, "HSE06": 3.03, "DD-PBE0": 3.04}, "methods_spread_percent_of_r²SCAN's": 10, "rates": {"about": "log₁₀ of the rate a second of such a move, from each method's mean barrier, with an assumed prefactor of 10¹³ a second, no field, and the film and the charge unchanged. An error of 0.2 eV is 1.5 powers of ten at 400 °C.", "100 °C": {"r²SCAN": -26.7, "r²SCAN+rVV10": -26.6, "PBEsol": -24.3, "HSE06": -27.9, "DD-PBE0": -28.1, "r²SCAN's_slowest_and_fastest_cells": [-26.7, -26.7]}, "400 °C": {"r²SCAN": -9.0, "r²SCAN+rVV10": -8.9, "PBEsol": -7.7, "HSE06": -9.7, "DD-PBE0": -9.8, "r²SCAN's_slowest_and_fastest_cells": [-9.0, -9.0]}}, "by_cell": {"cell 2": {"search": "5 paths that a learned potential proposed, 169 pulls and 8 bands met 81 sites and 25 converged saddles, in 9,389 force calls, of which the last 4,914 gained little or nothing.", "barrier_eV": {"r²SCAN": 2.94, "r²SCAN+rVV10": 2.93, "PBEsol": 2.76, "HSE06": 3.03, "DD-PBE0": 3.04}, "r²SCAN": {"lowest_site": {"film's_bonds_changed": {"broken": {"Y–O": 8}, "made": {"Y–O": 8}}, "neighbours_Å": "O 2.77, O 2.79, O 2.90, O 3.00, O 3.07, O 3.08, O 3.17, O 3.18, Y 3.31, O 3.57", "guest's_Bader_charge_e": 0.76, "cell's_moment_μB": 0, "film's_strain_energy_eV": 2.22, "atoms_within_3.6_Å_of_the_guest_xyz": "O 0.81 1.25 2.34; O -1.59 -1.73 -1.50; O 1.63 -0.35 -2.37; O -2.14 -1.17 1.75; O 0.83 -2.66 1.28; O -1.99 1.69 -1.64; O -1.89 2.11 1.42; O 1.34 2.88 -0.27; Y 2.52 -1.05 1.88; Y 0.15 -2.00 -2.81; Y 2.89 1.42 -1.37; O 3.53 0.30 0.44"}, "highest_top": {"distance_from_the_lowest_site_Å": 8.6, "film's_bonds_changed_since_then": {"broken": {"Y–O": 15}, "made": {"Y–O": 15}}, "neighbours_Å": "O 2.34, O 2.85, O 2.92, O 2.98, O 2.98, O 3.07, Y 3.09, O 3.09, Y 3.10", "guest's_Bader_charge_e": 0.74, "cell's_moment_μB": 0, "highest_filled_level": {"over_the_film's_valence_edge_eV": 0.59, "share_on_the_guest": 0.09}, "film's_strain_energy_eV": 4.42, "atoms_within_3.6_Å_of_the_guest_xyz": "O -0.53 2.28 -0.06; O -2.48 -1.26 0.65; O 1.34 -2.41 0.95; O -1.26 -1.85 -1.96; O 2.94 0.35 0.39; O -1.73 0.88 -2.37; Y 2.08 -0.74 2.16; O 1.85 -1.21 -2.16; Y -0.73 -3.02 0.04; Y -0.18 -0.44 -3.39; Y -3.06 -0.65 -1.40"}, "hops": [{"top_eV": 2.69, "neighbours_at_the_top_Å": "O 2.48, O 2.71, O 2.73, O 2.86, Y 2.91, Y 2.97, Y 3.00, O 3.06, O 3.17, O 3.50, O 3.53", "next_site_eV": 0.28, "neighbours_there_Å": "O 2.62, O 2.64, O 2.73, O 2.91, O 3.05, Y 3.10, O 3.13, Y 3.17, O 3.39, O 3.42, O 3.68", "guest_moves_Å": 4.1, "film's_largest_move_Å": 3.1, "lesser_sites_passed": 4}, {"top_eV": 2.57, "neighbours_at_the_top_Å": "O 2.62, O 2.67, O 2.67, O 2.86, Y 2.97, O 2.98, Y 3.08, Y 3.15, O 3.28, O 3.36", "next_site_eV": 0.99, "neighbours_there_Å": "O 2.71, O 2.77, O 2.93, O 3.06, O 3.10, O 3.10, O 3.13, O 3.13, Y 3.23, Y 3.32, Y 3.33, O 3.55", "guest_moves_Å": 4.3, "film's_largest_move_Å": 2.1, "lesser_sites_passed": 2}, {"top_eV": 1.43, "neighbours_at_the_top_Å": "O 2.74, O 2.75, O 2.97, O 3.00, O 3.10, O 3.16, O 3.17, O 3.21, Y 3.23, Y 3.27, Y 3.36, O 3.46", "next_site_eV": 0.97, "neighbours_there_Å": "O 2.80, O 2.85, O 2.93, O 3.06, O 3.10, O 3.14, O 3.17, Y 3.22, Y 3.27, O 3.34, Y 3.35, Y 3.36, O 3.69", "guest_moves_Å": 0.7, "film's_largest_move_Å": 1.2, "lesser_sites_passed": 1}, {"top_eV": 2.94, "neighbours_at_the_top_Å": "O 2.34, O 2.85, O 2.92, O 2.98, O 2.98, O 3.07, Y 3.09, O 3.09, Y 3.10", "next_site_eV": 0.76, "neighbours_there_Å": "O 2.78, O 2.81, O 2.85, O 2.86, O 2.96, O 3.01, O 3.04, Y 3.09, Y 3.09, O 3.16", "guest_moves_Å": 2.9, "film's_largest_move_Å": 3.0, "lesser_sites_passed": 2}, {"top_eV": 2.49, "neighbours_at_the_top_Å": "O 2.56, O 2.61, O 2.63, O 2.66, Y 2.97, Y 3.07, O 3.12", "next_site_eV": 1.45, "neighbours_there_Å": "O 2.52, O 2.60, O 2.66, O 2.68, Y 2.98, O 3.03, Y 3.05, O 3.46", "guest_moves_Å": 3.3, "film's_largest_move_Å": 2.3, "lesser_sites_passed": 6}, {"top_eV": 2.22, "neighbours_at_the_top_Å": "O 2.59, O 2.66, O 2.79, O 2.86, O 2.95, Y 3.14, Y 3.20, O 3.34, Y 3.42, O 3.55, O 3.57", "next_site_eV": 1.4, "neighbours_there_Å": "O 2.73, O 2.76, O 2.87, O 2.88, O 3.07, O 3.22, Y 3.38, O 3.46, O 3.56, O 3.65", "guest_moves_Å": 0.9, "film's_largest_move_Å": 2.0}], "film's_bonds_changed_at_the_end": {"broken": {"Y–O": 19}, "made": {"Y–O": 20}}, "lasting_change_in_the_film_eV": -1.44}}}, "run_times": ["further relaxations at one charge, in r²SCAN at the searches' cutoff, in our DFT code (106 atoms): 81 s on one H100.", "a stretch of the search for hops, in r²SCAN at the searches' cutoff, in our DFT code, 2 runs (106 atoms): 320 to 445 s each on one H100.", "searches for saddles and their ends with a learned potential, and not DFT, 2 runs (106 atoms): 285 to 748 s each on one shared H100.", "saddles from proposed paths, in r²SCAN at the searches' cutoff, in our DFT code (106 atoms): 122 s on one H100.", "bands that could complete a lower chain, in r²SCAN at the searches' cutoff, in our DFT code (106 atoms): 55 s on one H100.", "single points in r²SCAN, with the search for lower states, in our DFT code, 4 runs (105 to 106 atoms): 161 to 545 s each on 8 vCPUs (AMD EPYC 9755).", "single points in r²SCAN, then r²SCAN+rVV10, then PBEsol, with the search for lower states, in our DFT code, 2 runs (106 atoms): 128 to 197 s each on 8 vCPUs (AMD EPYC 9755).", "single points in HSE06, then DD-PBE0, with the search for lower states, in our DFT code, 2 runs (106 atoms): 15 to 19 s each on one H100.", "relaxations of the film with the guest taken out, in r²SCAN at the searches' cutoff, in our DFT code (105 atoms): 837 s on 4 vCPUs (AMD EPYC 9755)."]}